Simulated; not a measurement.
{"formula": "Ba3NpS6", "space_group": "R-3c", "property": "effective masses", "method": {"name": "r²SCAN+rVV10 without spin–orbit coupling or phonons, as the bare bands' conductivity masses, averaged over each edge's carriers at 300 K", "program": "The DFT code and BoltzTraP2 26.3.1", "known_error": "We have no test on magnets or on bands as narrow as its electrons', whose masses depend strongly on the functional, and whose real carriers often hop as small polarons."}, "notes": ["A carrier's mass is the harmonic mean over directions.", "The distance to the next band is the least at one k-point, among the states within 0.1 eV of the edge.", "The moments are held in their order, which a real crystal may have lost at 300 K. Another order, even of nearly the same energy, can halve or double a heavy mass.", "In reality an actinide's 5f bands are much changed by spin–orbit coupling and by correlation, which are left out, so the figures for any edge that is made of them are only a rough guide.", "Coordinates of k are in the reciprocal axes of the conventional cell.", "The remaining notes are on the crystal's structure and ground state.", "A partly filled 5f shell has several states in r²SCAN, and a calculation can end in one that is up to 0.1 eV per atom above the lowest, with another gap and another ranking of the magnetic orders.", "The ground state's moments on neptunium are the spins alone, without the orbital moments that spin–orbit coupling brings. The real moments on neptunium, and their order, may be quite different, or they may vanish.", "r²SCAN puts the filled 5f levels of neptunium too high and the empty ones too low, so the real gap may be much wider than r²SCAN's.", "With spin–orbit coupling a gap in r²SCAN+rVV10 is usually too narrow, so it needn't be nearer the real one than the gap without.", "r²SCAN+rVV10 can choose the wrong magnetic order, or give one to a crystal that really has none."], "values": {"electron_mass_mₑ": 3.2, "electron_masses_by_direction_mₑ": {"in the ab plane": 3.3, "along c": 2.9}, "electron_density_of_states_mass_mₑ": 9.3, "effective_density_of_conduction_states_at_300_K_per_cm3": 7.1e+20, "conduction_bottom_at": "zone-boundary point k = (0.5, 0.5, 0)", "distance_to_the_next_conduction_band_of_its_spin_eV": 0.0, "hole_mass_mₑ": 1.2, "hole_masses_by_direction_mₑ": {"in the ab plane": 1.2, "along c": 1.2}, "hole_density_of_states_mass_mₑ": 2.5, "effective_density_of_valence_states_at_300_K_per_cm3": 9.9e+19, "valence_top_at": "zone-boundary point k = (0.5, 0.5, 0)", "distance_to_the_next_valence_band_of_its_spin_eV": 0.14}, "structure": {"cell": {"a": 11.982, "c": 14.624}, "sites": [["Ba", "18e", 0.365, 0, 0.25], ["Np", "6b", 0, 0, 0], ["S", "36f", 0.0237, 0.1844, 0.4002]], "relaxed_in": "r²SCAN+rVV10", "starting_structure": "a calculated one from the Alexandria database"}, "ground_state": {"method": "r²SCAN+rVV10", "program": "dft", "energy_above_hull_meV_per_atom": 83, "magnetic_order": "antiferromagnetic"}, "run_times": {"this_property": ["r²SCAN+rVV10 single point with band energies, 5 runs (20 atoms, 80 k-points, spin-polarised): from 52 s (bands at 20 k-points) to 5.2 min (bands at 320 k-points) on 16 vCPUs (Intel Xeon), summing to 16 min.", "BoltzTraP2, band interpolation and Boltzmann transport (20 atoms, 26 bands, 421 irreducible k-points): 6 s on 4 vCPUs (AMD EPYC).", "Together these used 4.2 vCPU-hours."]}}